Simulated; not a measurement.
{"formula": "C7H14N2O4", "space_group": "P-1", "property": "point defect", "of": {"defect": "F on O's site", "site": ["O", "2i", 0.3681, 0.5323, 0.3082]}, "method": {"name": "r²SCAN+rVV10 supercell at one k-point, searched from several starting structures in PBEsol, relaxed in VASP, given its energies by single points in our DFT code, corrected for its size, and set against HSE06's band edges", "program": "VASP 6.6.1 for the supercells' structures, with our DFT code for their energies, our DFT code for the band edges and the permittivity, and pydefect 0.10.1 for the correction", "known_error": "Twenty donors' levels were 0.15 eV from measured ones on average, but the seven deeper than 0.1 eV were 0.4 off and the worst 1.4; formation energies were 0.5 eV off for Schottky and Frenkel pairs, nearly all in halides, and a like calculation of neutral oxygen vacancies was 0.8 eV off. All those tests but the oxygen vacancies' had VASP's energies for the supercells, and not our DFT code's. The cells weren't relaxed again in our DFT code, which would usually change the energies only slightly. A capture's relaxation and emission peak are more sensitive to that."}, "notes": ["Charges from +1 to −1 were calculated, in a supercell of 108 atoms whose images lie 9.1 Å apart. There, at one mean-value k-point, away from Γ, VASP relaxed 13 defect structures with PBEsol, and then, with r²SCAN+rVV10, the best at each charge that the defect held. A relaxation stops, often at its first step in the second functional, once it is predicted to gain under 4 meV more in the first or 8 meV in the second, and that gain is counted. One that runs out of steps may have up to 50 meV left. The size correction (after Kumagai and Oba) uses a static permittivity of 3.4 to 4.1 by axis. Of three sites it is on the one that is lowest at a charge of +1, by 0.34 and 1.50 eV in PBEsol. Its other charges were started only there, and on another site its levels may differ. Of the four sites that O has, only three were calculated.", "The remaining notes are on the crystal's structure and ground state.", "In a crystal of molecules, the gap in r²SCAN+rVV10 was typically 35 to 45% narrower than by G₀W₀ in our tests."], "caution": "Some of these results are doubtful; see the notes after them.", "structure": {"cell": {"a": 7.296, "b": 8.163, "c": 8.73, "alpha": 114.78, "beta": 105.09, "gamma": 94.34}, "sites": [["C", "2i", 0.0194, 0.2191, 0.3693], ["C", "2i", 0.0244, 0.7358, 0.3763], ["C", "2i", 0.168, 0.3558, 0.5041], ["C", "2i", 0.2569, 0.5164, 0.8401], ["C", "2i", 0.2785, 0.9764, 0.6462], ["C", "2i", 0.3651, 0.9516, 0.1885], ["C", "2i", 0.445, 0.9065, 0.7283], ["H", "2i", 0.0123, 0.8444, 0.7731], ["H", "2i", -0.0129, 0.1834, 0.9736], ["H", "2i", 0.0869, 0.7498, 0.2817], ["H", "2i", 0.1889, 0.1438, 0.0283], ["H", "2i", 0.2081, 0.6462, 0.8744], ["H", "2i", 0.2419, 0.4636, 0.9327], ["H", "2i", 0.2506, 0.0957, 0.7493], ["H", "2i", 0.2914, 0.4354, 0.5019], ["H", "2i", 0.2686, 0.4353, 0.2022], ["H", "2i", 0.3122, 0.014, 0.5493], ["H", "2i", 0.3724, 0.6403, 0.2871], ["H", "2i", 0.4067, 0.5362, 0.8415], ["H", "2i", 0.4152, 0.8735, 0.8296], ["H", "2i", 0.4642, 0.78, 0.6253], ["O", "2i", 0.1249, 0.2353, 0.0017], ["O", "2i", 0.2347, 0.958, 0.0638], ["O", "2i", 0.3452, 0.8377, 0.2471], ["O", "2i", 0.3681, 0.5323, 0.3082], ["N", "2i", 0.0981, 0.8359, 0.5528], ["N", "2i", 0.1375, 0.3806, 0.6609]], "relaxed_in": "r²SCAN+rVV10", "starting_structure": "a measured one from the Crystallography Open Database"}, "values": {"host_band_gap_eV": 5.99, "stable_charges": [1, 0, -1], "transition_levels": [{"charges": "+1/0", "above_valence_band_eV": 3.65, "below_conduction_band_eV": 2.34, "kind": "electron localised at the defect"}, {"charges": "0/-1", "above_valence_band_eV": null, "below_conduction_band_eV": null}], "formation_energy_with_fermi_level_at_valence_band_top_eV": {"+1": -1.93, "0": 1.72, "-1": 6.16}, "formation_energy_with_fermi_level_in_mid_gap_eV": 1.06, "growth_for_these_energies": {"chemical_potentials_from_elements_at_0_K_eV": {"F": -3.9, "O": -2.56}, "in_equilibrium_with": ["the phases into which the crystal would decompose, in its place", "elemental C", "solid H₂O from the Materials Project", "solid NH₃·H₂O", "solid CH₄ from the Materials Project", "solid NH₄F from the Materials Project"]}, "unpaired_electrons": {"+1": 0, "0": 1, "-1": 0}, "capture_of_a_carrier": {"charge_before": 0, "captures": "hole", "zero_phonon_line_eV": 3.65, "relaxation_energy_eV": 2.13, "mean_phonon_energy_meV": 118, "huang_rhys_factor": null, "classical_barrier_to_nonradiative_capture_eV": 0.27, "emission_peak_if_radiative_eV": 1.52, "emission_width_at_300_K_eV": 1.2}}, "ground_state": {"method": "r²SCAN+rVV10", "program": "our DFT code", "energy_above_hull_meV_per_atom": 138, "magnetic_order": "none"}, "notes_on_the_results": {"notes": ["Aligned by the mean electrostatic potential, HSE06's valence-band top lies 0.71 eV below r²SCAN+rVV10's, and its conduction-band bottom 0.47 eV above r²SCAN+rVV10's, whose gap is 4.81 eV with the supercell's settings. Unless it is said below, a deep level stays put while those edges move, so its depth changes by that edge's shift.", "The formation energies and levels are from single points in our DFT code with r²SCAN+rVV10, at the same k-point, on the structures that VASP relaxed: the perfect cell's and the defect's at charges of +1, 0 and −1, and also as the trapped electron distorts it. The elements' energies are our DFT code's too, as the chemical potentials are. The structures, the spins, the orbitals that decide which states count and the relaxation that follows a capture are VASP's. So are r²SCAN's own gap and band edges above, and the energy by which the perfect crystal traps a carrier, which therefore compares only roughly with the energies here.", "At the level (+1/0) the electron is localised on and around one C (one with 1 C and 2 O neighbours). Its energy is taken from the orbital that it fills, in the distorted cell with that orbital empty, since r²SCAN would spread it out, and moves with the conduction-band bottom from r²SCAN to HSE06. The level (0/−1) isn't settled, since if the localised electron comes out too deep, it comes out too near the conduction band. The crossing (+1/−1) doesn't depend on that, and lies 4.05 eV above the valence-band top.", "At a charge of +1, it has 2 H at 1.32 to 1.34 Å, where O had 2 H at 0.98 Å, and lies 1.2 Å off the site, and one H atom has moved 1.1 Å away from the defect's site. At a charge of −1, it has 2 H at 1.59 to 1.77 Å, where O had 2 H at 0.98 Å (of which 2 H are now 2.66 to 2.79 Å away), and lies 1.0 Å off the site, and 2 H atoms have moved 1.2 to 1.4 Å off their sites. At a charge of 0 the defect has the localised electron. 46% of its orbital is on one C, with 40% in all on two O nearby. The C's 2 bonds to O, of 1.25 to 1.30 Å, lengthen by between 0.07 and 0.12 Å, and its bond to C, of 1.51 Å, hardly changes. The C moves 0.33 Å out of the plane of those three. Another bond of 1.34 Å, between one F and one H, shortens by 0.25 Å.", "By these energies the crystal can't form from H₂, N₂ and O₂ at 1000 K and 1 bar (−0.71 eV for H, −1.03 eV for N and −1.10 eV for O), so, of the growths that its competing phases allow, the one that needs the least of those gases is taken, whether or not it is the best. These energies put the crystal 138 meV per atom above its competing phases of other formulas, so it is taken as level with them, which narrows the chemical potentials' range or fixes them.", "At a charge of 0 the defect can capture a hole from the valence-band top, which frees 3.65 eV. The atoms then move, by 4.8 amu^½ Å in mass-weighted distance, and give 2.13 eV to phonons, so the emission peaks at 1.52 eV. Of that relaxation, 0.31 eV is the correction for the cell's size, mostly for the ions' polarisation beyond it. The motion and its forces are only those within the cell. By the forces that set off that motion, the phonons' mean energy is 118 meV, and so the Huang–Rhys factor is 18. That makes the band 1.18 eV wide at half its height in the cold, and 1.20 eV at 300 K. The two states' parabolas cross 0.27 eV up, which is the classical barrier to capture without light. Any error in HSE06's gap passes into these energies. Stiff modes rule the phonons' mean energy, and far softer ones the atoms' motion, so that Huang–Rhys factor can't be trusted. In our tests in GaN, this method's emission peaks were 0.15 to 0.9 eV too low.", "At a charge of −1 at least one starting structure didn't settle, or rearranged the whole cell, and is left out.", "By this method an electron also traps itself in the perfect crystal, by 0.85 eV, so no more than the rest of its depth binds it to the defect.", "These numbers aren't settled, and are only for information. Counted from the valence-band top, the runs put the level (0/−1) at 4.44 eV.", "With the Fermi level less than 1.93 eV above the valence-band top its energy is below zero, so it would form until it had pushed the Fermi level back. No growth is in equilibrium with so unstable a crystal. Its own atoms' chemical potentials are on average 0.14 eV higher than those that are used, and one element's may be many times that, which would shift the formation energies, but not the levels. The supercell's shape and volume were held, and the strain around this F reaches its images, so the formation energies may be too high or too low.", "Only the nearest neighbours are listed, so longer bonds may be left out. HSE06 often makes so wide a gap too narrow, by a few tenths of an eV or, in the widest, by over 2 eV, so levels may lie further from one edge or both than is given, and one just inside the true gap may be missed. The edges' error also passes into the formation energies of charged states, and of those with a shallow or localised carrier.", "The remaining notes are on the crystal's structure and ground state.", "Its volume ends 6% smaller than in the measured structure from which it began. The calculation leaves out thermal and zero-point expansion."]}, "run_times": {"this_property": ["Our DFT code, r²SCAN single point, 2 runs (54 atoms): 8 s (36 k-points) and 15 s (96 k-points) on 16 vCPUs (AMD EPYC).", "Our DFT code, r²SCAN single point with band energies, 3 runs (54 atoms): from 6 s (48 k-points, bands at 4 k-points) to 36 s (36 k-points, bands at 45 k-points) on 16 vCPUs, summing to 63 s.", "Our DFT code, HSE06 single point with band energies (54 atoms, 12 k-points, bands at 2 k-points): 1.9 min on 16 vCPUs (AMD EPYC).", "Our DFT code, r²SCAN DFPT Γ-point phonons, permittivity and Born charges with their ground state (54 atoms, 36 k-points, further k-points of its own for the field's response): 83 s on 16 vCPUs (AMD EPYC).", "pydefect, finite-size charge corrections, 23 runs: 2 to 6 s each on 4 vCPUs, summing to 68 s.", "Our DFT code, r²SCAN+rVV10 single point, 5 runs (108 atoms, 1 k-point): from 23 s (charged cell) to 68 s (spin-polarised) on 4 vCPUs (Intel Xeon), summing to 3.0 min.", "Our DFT code, r²SCAN+rVV10 single point with band energies, 2 runs (54 atoms, 48 k-points): 46 s (bands at 12 k-points) and 77 s (bands at 4 k-points) on 4 vCPUs (Intel Xeon).", "Its runs, timed or not, include those on the perfect crystal, and any on an element, but not those behind its hull of competing phases."]}}